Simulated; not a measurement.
{"formula": "C4H10ClNO3", "space_group": "P2_1", "property": "refractive index and optical absorption", "method": {"name": "r²SCAN+rVV10 by independent particles, moved to HSE06's gap, without excitons, local fields, phonons or spin–orbit coupling", "program": "dft", "known_error": "In our tests on three crystals of molecules or rare-gas atoms the refractive index was 6 to 9% too high, partly because their relaxed cells are denser than the measured ones."}, "notes": ["The onsets rest on HSE06's gap, which is too narrow in such crystals, and leave out excitons, which lower a real edge and so take back much of that error, or reverse it. In our two tests, that gap lay 0.3 and 0.4 eV above the measured edge of absorption.", "The remaining notes are on the crystal's structure and ground state.", "In a crystal of molecules, the gap in r²SCAN+rVV10 was typically 35 to 45% narrower than by G₀W₀ in our tests."], "structure": {"cell": {"a": 5.193, "b": 6.337, "c": 11.38, "beta": 88.35}, "sites": [["C", "2a", 0.1765, 0, 0.2343], ["C", "2a", 0.2384, 0.1165, 0.3467], ["C", "2a", 0.2591, 0.0958, 0.5515], ["C", "2a", 0.3088, 0.7879, 0.2224], ["H", "2a", 0.0326, 0.4781, 0.7678], ["H", "2a", 0.1384, 0.2349, 0.563], ["H", "2a", 0.1237, 0.2616, 0.1282], ["H", "2a", 0.2174, 0.9781, 0.6187], ["H", "2a", 0.2531, 0.0566, 0.0558], ["H", "2a", 0.2447, 0.6855, 0.2949], ["H", "2a", 0.2523, 0.7139, 0.1399], ["H", "2a", 0.3399, 0.1958, 0.808], ["H", "2a", 0.4362, 0.2029, 0.1445], ["H", "2a", 0.4614, 0.1399, 0.5515], ["O", "2a", 0.2034, 0.995, 0.4406], ["O", "2a", 0.3073, 0.2988, 0.3483], ["O", "2a", 0.4219, 0.3246, 0.7774], ["N", "2a", 0.255, 0.139, 0.1348], ["Cl", "2a", 0.2299, 0.9122, 0.8899]], "relaxed_in": "r²SCAN+rVV10", "starting_structure": "a measured one from the Crystallography Open Database"}, "values": {"refractive_index_at_long_wavelengths": 1.53, "electronic_permittivity": 2.34, "refractive_index_at_589_nm": 1.54, "refractive_index_at_589_nm_by_polarisation": {"along a": 1.51, "perpendicular to the ab plane": 1.54, "along b": 1.57}, "birefringence_at_long_wavelengths": 0.054, "birefringence_at_589_nm": 0.057, "abbe_number": 64, "onset_of_direct_absorption_at_1_per_μm_eV": 6.94, "onset_above_band_gap_eV": 0.13, "onset_of_direct_absorption_at_10_per_μm_eV": 7.29, "direct_absorption_at_589_nm_per_μm": 0, "efficiency_of_an_ideal_solar_cell_0.5_μm_thick_by_direct_absorption_percent": 0.0}, "ground_state": {"method": "r²SCAN+rVV10", "program": "dft", "energy_above_hull_meV_per_atom": 181, "magnetic_order": "none"}, "notes_on_the_results": {"notes": ["Every transition is moved up by 1.27 eV, which makes the least direct gap 6.83 eV, as in HSE06. The band gap in HSE06 is 6.81 eV, and without phonons nothing is absorbed between the two.", "The transition across r²SCAN+rVV10's least direct gap, at Γ, is weak: its Kane energy 2|p|²/m is 0.02 eV, as a mean over polarisations. The first transition at that point whose mean Kane energy is 1 eV or more lies 1.21 eV higher.", "Some polarisation reaches 1 per μm at 6.91 eV, and at 7.21 eV all of them do, a spread of 0.30 eV. The first polarisation lies along b and the last at 39° from a, 90° apart. In between, the strongest absorption falls back to 1.1 per μm, at 7.10 eV.", "Up to 14 eV, the mean ε₂, smoothed by 0.1 eV, has 5 peaks, of which the lowest in energy and the most prominent are 0.40 at 7.4 eV, 2.0 at 8.1 eV, 2.0 at 9.9 eV and 2.5 at 12.5 eV."]}, "run_times": {"this_property": ["HSE06 single point with band energies (38 atoms, 18 k-points, bands at 7 k-points): 28 s on 16 vCPUs (AMD EPYC).", "r²SCAN+rVV10 single point with independent-particle optics (38 atoms, 48 k-points, 24-point k-mesh for the optics, 153 bands, k·p interpolation between the k-points): 33 s on 16 vCPUs (AMD EPYC).", "r²SCAN+rVV10 single point with independent-particle optics (38 atoms, 48 k-points, 1 k-point for the optics, 67 empty bands): 22 s on 16 vCPUs (AMD EPYC).", "Together these used 22 vCPU-minutes."]}}